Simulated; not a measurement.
{"formula": "NiPdIn2", "space_group": "Fm-3m", "property": "orbital make-up of the electronic states", "method": {"name": "r²SCAN, with Löwdin's projections of the states", "program": "our DFT code", "known_error": "In our tests on 61 crystals, our DFT code and VASP agreed within 0.05 eV on a centre and 1 point on a share nine times in ten, but another choice of orbitals often changes a share by 10 to 60% of itself, and typically moves a centre by 0.1 eV, or by 0.3 for an early metal's d and 0.7 for a metal's p."}, "notes": ["Our DFT code projects the states on free atoms' orbitals, made orthogonal by Löwdin's method, and our own script averages over energy, so counts and shares are approximate.", "A shell's centre is the mean energy of the middle 80% of its filled states, over all its element's atoms, and its marks are the means around their 10% and 90% points. Its count includes its share of the bonds, so a formally empty shell has one too.", "Energies are from the Fermi level, and states are counted down to −12 eV, or −17 for In 5s and In 5p. A shell may have gaps between its marks, so its centre is a mean and needn't be a level. Weight in a distant band can pull a mark far out, and the centre too.", "Densities of states are of both spins, and are converged to about 5%, except beside narrow peaks and in dips. Those at the Fermi level are averaged over about 0.1 eV, so beside a steep edge they take in its tail.", "The rest of the states lies in shells that aren't named, such as most elements' outer s, or in no orbital, as between the atoms. Most metals' empty p shells aren't projected on, so their neighbours' counts and shares take in part of that weight.", "These states are calculated without spin–orbit coupling, which would split In 5p."], "structure": {"cell": {"a": 6.399}, "sites": [["Ni", "4a", 0, 0, 0], ["Pd", "4b", 0.5, 0.5, 0.5], ["In", "8c", 0.25, 0.25, 0.25]], "relaxed_in": "r²SCAN", "starting_structure": "a calculated one from the Alexandria database"}, "values": {"filled_shells": {"Ni 3d": {"electrons_per_atom": 9.0, "centre_eV": -1.56, "lower_mark_eV": -2.7, "upper_mark_eV": -0.7}, "Pd 4d": {"electrons_per_atom": 9.4, "centre_eV": -3.59, "lower_mark_eV": -5.2, "upper_mark_eV": -1.9}, "In 5s": {"electrons_per_atom": 1.0, "centre_eV": -6.75, "lower_mark_eV": -9.4, "upper_mark_eV": -2.7}, "In 5p": {"electrons_per_atom": 2.2, "centre_eV": -4.02, "lower_mark_eV": -8.0, "upper_mark_eV": -0.9}}, "states_at_the_fermi_level_per_eV_per_atom": 0.37, "mean_states_per_eV_per_atom_in_ranges_from_the_fermi_level": {"−1.5 to 0 eV": 0.92, "−0.3 to 0 eV": 0.42, "0 to 0.3 eV": 0.34, "0 to 1.5 eV": 0.25}, "shares_at_the_fermi_level_percent": {"Ni 3d": 36, "In 5p": 36, "Pd 4d": 13, "In 5s": 8, "the rest": 8}, "states_at_the_fermi_level_per_eV_per_atom_of_its_element": {"Ni 3d": 0.53, "Pd 4d": 0.19, "In 5s": 0.057, "In 5p": 0.26}}, "ground_state": {"method": "r²SCAN", "program": "our DFT code", "energy_above_hull_meV_per_atom": 93, "magnetic_order": "none"}, "notes_on_the_results": {"notes": ["Within 1.5 eV of the Fermi level the density of states, per eV and atom and averaged over about 0.1 eV, is highest (4.61) at the lower end of that range. Within 1.5 eV of the Fermi level it is lowest (0.17) at +1.30 eV."]}, "run_times": {"this_property": ["Our DFT code, r²SCAN single point with density of states (4 atoms, 10×10×10 k-mesh, 18×18×18 k-mesh for the density of states): 10 s on 4 vCPUs (Intel Xeon)."]}}